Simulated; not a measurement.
{"formula": "Hf2ZrPd", "space_group": "P4/mmm", "property": "plasma frequency and Fermi velocity", "method": {"name": "r²SCAN", "program": "The DFT code and BoltzTraP2 26.3.1", "known_error": "In our tests on 28 metals, its plasma frequencies missed the measured ones by 13% in the median and were mostly too high, most of all in the magnets Fe and FeSn, at 1.7 and 2.6 times the measured."}, "notes": ["BoltzTraP2 interpolated the bands from 228 irreducible k-points. The sums over the Fermi surface are at 300 K, without spin–orbit coupling. The plasma frequency is Drude's, unscreened. All electrons are taken to have one mean free path λ, which isn't calculated. Correlations that make electrons heavier are left out."], "structure": {"cell": {"a": 3.27, "c": 7.551}, "sites": [["Hf", "2g", 0, 0, 0.2757], ["Zr", "1c", 0.5, 0.5, 0], ["Pd", "1d", 0.5, 0.5, 0.5]], "relaxed_in": "r²SCAN", "starting_structure": "a calculated one from the Alexandria database"}, "values": {"plasma_frequency_eV": 3.97, "rms_fermi_velocity_1e5_m_per_s": 3.99, "resistivity_times_mean_free_path_1e-16_ohm_m2": 13.2, "lowest_plasma_frequency_eV": 3.83, "highest_plasma_frequency_eV": 4.04, "resistivity_times_mean_free_path_along_best_axis_1e-16_ohm_m2": 13.1, "resistivity_times_mean_free_path_along_worst_axis_1e-16_ohm_m2": 13.3}, "ground_state": {"method": "r²SCAN", "program": "dft", "energy_above_hull_meV_per_atom": 47, "magnetic_order": "none"}, "notes_on_the_results": {"notes": ["The plasma frequency is 4.04 eV in the ab plane and 3.83 along c, with a root mean square of 3.97. On their own k-mesh, these sums have 0.77 states per eV and atom at the Fermi level.", "The resistivity times λ is 13.1 × 10⁻¹⁶ Ω m² in the ab plane and 13.3 along c, with a harmonic mean of 13.2."]}, "run_times": {"this_property": ["r²SCAN single point with band energies, 3 runs (4 atoms, 576 k-points): from 10 s (bands at 98 k-points) to 22 s (bands at 320 k-points) on 4 vCPUs (AMD EPYC), summing to 47 s.", "BoltzTraP2, band interpolation and Boltzmann transport, 2 runs (4 atoms, 5 bands): 4 s (98 irreducible k-points) and 4 s (228 irreducible k-points) on 4 vCPUs (AMD EPYC).", "Together these used 3.7 vCPU-minutes."]}}